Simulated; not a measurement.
{"formula": "K3AgO2", "space_group": "Ibam", "property": "refractive index and optical absorption", "method": {"name": "r²SCAN by independent particles, moved to HSE06's gap, without excitons, local fields, phonons or spin–orbit coupling", "program": "dft", "known_error": "In our tests on 54 crystals with direct gaps over 1.2 eV, it missed the refractive index measured below the gap by 3% on average, while Abbe numbers were about a quarter too high, and absorption near the edge was often only half the measured."}, "notes": ["The onsets share the error of HSE06's gap. In our tests on 80 compounds of Cu or Ag, HSE06 missed the measured gap by 0.35 eV on average, and was usually too narrow.", "The remaining notes are on the crystal's structure and ground state.", "r²SCAN puts Cu's and Ag's filled d levels too high, so such a compound's gap is typically 0.8 to 1.5 eV too narrow, and can close."], "structure": {"cell": {"a": 6.033, "b": 11.895, "c": 6.807}, "sites": [["K", "4a", 0, 0, 0.25], ["K", "8g", 0, 0.2621, 0.25], ["Ag", "4d", 0.5, 0, 0], ["O", "8j", 0.2449, 0.3759, 0]], "relaxed_in": "r²SCAN", "starting_structure": "a calculated one from the Alexandria database"}, "values": {"refractive_index_at_long_wavelengths": 1.86, "electronic_permittivity": 3.45, "refractive_index_at_589_nm": 1.93, "refractive_index_at_589_nm_by_polarisation": {"along a": 1.93, "along b": 1.94, "along c": 1.91}, "birefringence_at_long_wavelengths": 0.033, "birefringence_at_589_nm": 0.035, "abbe_number": 16, "onset_of_direct_absorption_at_1_per_μm_eV": 3.8, "onset_above_band_gap_eV": 0.69, "onset_of_direct_absorption_at_10_per_μm_eV": 4.34, "direct_absorption_at_589_nm_per_μm": 0, "efficiency_of_an_ideal_solar_cell_0.5_μm_thick_by_direct_absorption_percent": 0.7}, "ground_state": {"method": "r²SCAN", "program": "dft", "energy_above_hull_meV_per_atom": 21, "magnetic_order": "none"}, "notes_on_the_results": {"notes": ["Every transition is moved up by 0.87 eV, which makes the least direct gap 3.11 eV, as in HSE06. That is also its band gap.", "The transition across r²SCAN's least direct gap, at Γ, is forbidden or nearly so: its Kane energy 2|p|²/m is under 0.01 eV. The first transition at that point whose mean Kane energy is 1 eV or more lies 1.42 eV higher.", "Direct absorption that is under 1 per μm, but can still matter in a thick piece, begins at the least direct gap of 3.11 eV.", "Some polarisation reaches 1 per μm at 3.69 eV, and at 3.88 eV all of them do, a spread of 0.19 eV. By axis, it is first reached at 3.69 eV along a, 3.88 eV along b and 3.82 eV along c.", "Up to 10 eV, the mean ε₂, smoothed by 0.1 eV, has peaks of 6.0 at 5.3 eV, 4.8 at 6.2 eV and 1.8 at 7.6 eV.", "Sunlight (AM1.5G) offers 1.3 mA/cm² above the band gap of 3.11 eV, of which a film 500 nm thick on a mirror, with no reflection at its front, absorbs 0.3. With only the radiative loss of a perfect absorber with that gap, a film's efficiency would be 0.7%.", "The remaining notes are on the crystal's structure and ground state.", "The crystal lies 21 meV per atom above another structure of this formula, one from the Materials Project in space group P2_12_12_1."]}, "run_times": {"this_property": ["HSE06 single point with band energies (12 atoms, 48 k-points, bands at 3 k-points): 18 s on 16 vCPUs (Intel Xeon).", "r²SCAN single point with independent-particle optics (12 atoms, 72 k-points, 36-point k-mesh for the optics, 106 bands, k·p interpolation between the k-points): 44 s on 4 vCPUs (Intel Xeon).", "r²SCAN single point with independent-particle optics (12 atoms, 72 k-points, 1 k-point for the optics, 20 empty bands): 10 s on 4 vCPUs (Intel Xeon).", "Together these used 8.4 vCPU-minutes."]}}